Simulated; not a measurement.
{"formula": "C3H9F5OSiTe", "space_group": "P2_1/c", "property": "orbital make-up of the electronic states", "method": {"name": "r²SCAN+rVV10, with Löwdin's projections of the states", "program": "our DFT code", "known_error": "In our tests on 61 crystals, our DFT code and VASP agreed within 0.05 eV on a centre and 1 point on a share nine times in ten, but another choice of orbitals often changes a share by 10 to 60% of itself, and typically moves a centre by 0.1 eV, or by 0.3 for an early metal's d and 0.7 for a metal's p."}, "notes": ["Our DFT code projects the states on free atoms' orbitals, made orthogonal by Löwdin's method, and our own script averages over energy, so counts and shares are approximate.", "A shell's centre is the mean energy of the middle 80% of its filled states, over all its element's atoms, and its marks are the means around their 10% and 90% points. Its count includes its share of the bonds, so a formally empty shell has one too.", "Energies are from the valence-band top, and states are counted down to −12 eV, or −17 for Te 5s. A shell may have gaps between its marks, so its centre is a mean and needn't be a level. Weight in a distant band can pull a mark far out, and the centre too.", "The shares of the highest filled and the lowest empty state are means over any states that are degenerate with them. Those within 0.3 eV can differ, since a flatter band nearby can outweigh that state.", "The rest of the states lies in shells that aren't named, such as most elements' outer s, or in no orbital, as between the atoms.", "These states are calculated without spin–orbit coupling, which would split Te 5p.", "The remaining notes are on the crystal's structure and ground state.", "In a crystal of molecules, the gap in r²SCAN+rVV10 was typically 35 to 45% narrower than by G₀W₀ in our tests."], "caution": "Some of these results are doubtful; see the notes after them.", "values": {"filled_shells": {"H 1s": {"electrons_per_atom": 0.8, "centre_eV": -4.63, "lower_mark_eV": -10.7, "upper_mark_eV": -1.6}, "Si 3p": {"electrons_per_atom": 1.6, "centre_eV": -3.7, "lower_mark_eV": -10.4, "upper_mark_eV": -0.1}, "C 2p": {"electrons_per_atom": 3.7, "centre_eV": -2.19, "lower_mark_eV": -3.8, "upper_mark_eV": -0.1}, "O 2p": {"electrons_per_atom": 5.1, "centre_eV": -3.31, "lower_mark_eV": -7.7, "upper_mark_eV": -1.4}, "Te 5s": {"electrons_per_atom": 0.7, "centre_eV": -11.05, "lower_mark_eV": -11.6, "upper_mark_eV": -10.3}, "Te 5p": {"electrons_per_atom": 1.0, "centre_eV": -7.08, "lower_mark_eV": -7.3, "upper_mark_eV": -5.3}, "F 2p": {"electrons_per_atom": 5.5, "centre_eV": -4.35, "lower_mark_eV": -7.0, "upper_mark_eV": -3.1}}, "shares_within_0.3_eV_of_the_valence_band_top_percent": {"C 2p": 62, "Si 3p": 15, "H 1s": 9, "O 2p": 8, "F 2p": 1, "the rest": 4}, "shares_within_0.3_eV_of_the_conduction_band_bottom_percent": {"Te 5s": 43, "F 2p": 37, "O 2p": 9, "Si 3p": 2, "H 1s": 1, "C 2p": 1, "the rest": 6}, "shares_of_the_highest_filled_state_percent": {"C 2p": 63, "Si 3p": 14, "O 2p": 10, "H 1s": 9, "F 2p": 1, "the rest": 3}, "shares_of_the_lowest_empty_state_percent": {"Te 5s": 42, "F 2p": 35, "O 2p": 8, "H 1s": 4, "Si 3p": 1, "C 2p": 1, "the rest": 9}}, "structure": {"cell": {"a": 6.02, "b": 18.742, "c": 8.058, "beta": 107.11}, "sites": [["H", "4e", 0.0038, -0.0126, 0.1594], ["H", "4e", 0.0964, 0.6875, 0.123], ["H", "4e", 0.1306, 0.237, 0.3334], ["H", "4e", 0.1157, 0.7133, 0.3376], ["H", "4e", 0.1555, 0.5283, 0.2138], ["H", "4e", 0.2115, 0.5515, 0.435], ["H", "4e", 0.2025, 0.1413, -0.0337], ["H", "4e", 0.4004, 0.0747, 0.0728], ["H", "4e", 0.4474, 0.1651, 0.1394], ["Si", "4e", 0.1395, 0.1107, 0.2441], ["C", "4e", -0.0035, 0.6948, 0.2149], ["C", "4e", 0.0747, 0.5373, 0.3169], ["C", "4e", 0.3149, 0.124, 0.0925], ["O", "4e", 0.325, 0.0798, 0.4362], ["Te", "4e", 0.4685, 0.6242, 0.8785], ["F", "4e", 0.213, 0.5872, 0.9324], ["F", "4e", 0.2603, 0.6647, 0.6848], ["F", "4e", 0.2979, 0.1678, 0.6919], ["F", "4e", 0.4423, 0.7064, 1.0007], ["F", "4e", 0.4719, 0.5461, 0.7389]], "relaxed_in": "r²SCAN+rVV10", "starting_structure": "a measured one from the Crystallography Open Database"}, "ground_state": {"method": "r²SCAN+rVV10", "program": "our DFT code", "energy_above_hull_meV_per_atom": 339, "magnetic_order": "none"}, "notes_on_the_results": {"notes": ["What a shell has below the lowest energy that is counted, as in the 2s bands of N, O and F, is left out, so its count can be short. That limit may run through a band here, so the marks and centres of H 1s and Si 3p may depend on it.", "The remaining notes are on the crystal's structure and ground state.", "Its volume ends 7% smaller than in the measured structure from which it began. The calculation leaves out thermal and zero-point expansion."]}, "run_times": {"this_property": ["Our DFT code, r²SCAN+rVV10 single point with density of states (80 atoms, 60 k-points, 240-point k-mesh for the density of states): 6.1 min on 16 vCPUs (Intel Xeon)."]}}